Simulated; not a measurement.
{"formula": "SbOF3", "space_group": "P-1", "property": "electric field gradients and quadrupole couplings", "method": {"name": "r²SCAN+rVV10", "program": "dft", "known_error": "In our tests on 74 crystals, 83 quadrupole couplings of various elements lay typically 10% from the measured ones, and within 25% four times in five, though small ones can be far off."}, "notes": ["The gradients are for atoms at rest. Vzz is the tensor's principal value of largest size. A coupling is the size of eQVzz/h, for the isotope's tabulated quadrupole moment Q (Stone, IAEA, INDC(NDS)-0833, 2021). A site's number counts its element's sites in the structure's order.", "Spin–orbit coupling is left out, which can move the gradients at and beside Sb. In our tests it moved some heavy elements' by next to nothing, and Bi's in Bi₂Se₃ by over half.", "The remaining notes are on the crystal's structure and ground state.", "The gap of a halide in r²SCAN+rVV10 is typically 25 to 35% too narrow, by our tests."], "caution": "Some of these results are doubtful; see the notes after them.", "structure": {"cell": {"a": 5.428, "b": 7.787, "c": 8.277, "alpha": 95.44, "beta": 115.02, "gamma": 100.42}, "sites": [["Sb", "2i", 0.0284, 0.0281, 0.2103], ["Sb", "2i", 0.0877, 0.3159, 0.5736], ["O", "2i", 0.0314, 0.7688, 0.6785], ["O", "2i", 0.1288, 0.8903, 0.3969], ["F", "2i", 0.0641, 0.8587, 0.0159], ["F", "2i", 0.184, 0.4475, 0.8003], ["F", "2i", 0.2336, 0.559, 0.5192], ["F", "2i", 0.3437, 0.1038, 0.9061], ["F", "2i", 0.4011, 0.1293, 0.2699], ["F", "2i", 0.4458, 0.2766, 0.6463]], "relaxed_in": "r²SCAN+rVV10", "starting_structure": "a calculated one from the Alexandria database"}, "values": {"sites": {"Sb1": {"Vzz_1e21_V_per_m2": -10.4, "asymmetry": 0.83, "Vzz_axis": "at 13° to its shortest bond (to F)", "isotope": "121Sb", "quadrupole_coupling_size_MHz": 137, "highest_NQR_line_MHz": 37.2}, "Sb2": {"Vzz_1e21_V_per_m2": -15.6, "asymmetry": 0.73, "Vzz_axis": "along its bonds to F and O", "isotope": "121Sb", "quadrupole_coupling_size_MHz": 205, "highest_NQR_line_MHz": 56.8}, "O1": {"Vzz_1e21_V_per_m2": 14.1, "asymmetry": 0.66, "isotope": "17O", "quadrupole_coupling_size_MHz": 8.7, "highest_NQR_line_MHz": 2.44}, "O2": {"Vzz_1e21_V_per_m2": 13.3, "asymmetry": 0.49, "isotope": "17O", "quadrupole_coupling_size_MHz": 8.21, "highest_NQR_line_MHz": 2.36}, "F1": {"Vzz_1e21_V_per_m2": 12.4, "asymmetry": 0.95}, "F2": {"Vzz_1e21_V_per_m2": 18.3, "asymmetry": 0.02}, "F3": {"Vzz_1e21_V_per_m2": 12.6, "asymmetry": 0.89}, "F4": {"Vzz_1e21_V_per_m2": 17.9, "asymmetry": 0.02}, "F5": {"Vzz_1e21_V_per_m2": 18.1, "asymmetry": 0.02}, "F6": {"Vzz_1e21_V_per_m2": 16.6, "asymmetry": 0.1}}}, "ground_state": {"method": "r²SCAN+rVV10", "program": "dft", "energy_above_hull_meV_per_atom": 33, "magnetic_order": "none"}, "notes_on_the_results": {"notes": ["By Löwdin's projections, Sb1's p orbital along the axis of Vzz holds 0.50 electrons, and the two across it 0.53 each on average; Sb2's p orbital along the axis of Vzz holds 0.52 electrons, and the two across it 0.51 each on average. These counts move charge from anions to cations, so they compare only between sites with like neighbours, and to about 0.03 electron. In our tests an imbalance of under 0.2 electron followed the gradient poorly.", "Where the asymmetry is near 1, Vzz's sign and axis say little.", "The remaining notes are on the crystal's structure and ground state.", "The crystal's relaxation moved far from the starting structure.", "Another structure of this formula, one built by analogy with a form of IOF₃, in space group P2_12_12_1, whose strongest bonds, judged by their lengths, form a three-dimensional network, lies 27 meV per atom below the crystal."]}, "run_times": {"this_property": ["r²SCAN+rVV10 single point with electric field gradients (20 atoms, 140 k-points): 19 s on 16 vCPUs (AMD EPYC).", "r²SCAN+rVV10 single point (20 atoms, 140 k-points): 23 s on 16 vCPUs (AMD EPYC).", "Together these used 11 vCPU-minutes."]}}